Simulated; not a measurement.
{"formula": "RbVBrCl4", "space_group": "C2/m", "property": "refractive index and optical absorption", "method": {"name": "r²SCAN+U+rVV10 by independent particles, moved to HSE06's gap, without excitons, local fields, phonons or spin–orbit coupling", "program": "dft", "known_error": "We have no test on magnets, and in our tests on 54 other crystals with direct gaps over 1.2 eV, it missed the refractive index measured below the gap by 3% on average."}, "notes": ["HSE06 can hold up moments and open a false gap in a compound that is really a metal, as many with one d electron or a mixed valence are.", "The onsets share the error of HSE06's gap. In our tests on 44 magnetic insulators of 3d metals, HSE06 missed the measured gap, mostly an edge of absorption, by 0.7 eV on average, and was usually too wide.", "Coordinates of k are in the reciprocal axes of the conventional cell.", "The remaining notes are on the crystal's structure and ground state.", "In our tests on five chlorides and bromides, the gap in r²SCAN with a U was up to 1.5 eV too narrow.", "r²SCAN+U+rVV10 can choose the wrong magnetic order, or give one to a crystal that really has none.", "A U can give moments to a compound with one d electron that really has none, as it does the metal SrVO₃, and VO₂, whose ions really pair."], "caution": "Some of these results are doubtful; see the notes after them.", "structure": {"cell": {"a": 15.695, "b": 7.14, "c": 9.091, "beta": 114.23}, "sites": [["Rb", "4i", 0.168, 0, 0.2505], ["V", "4i", 0.1708, 0, 0.7501], ["Br", "4i", 0.3033, 0, 0.6615], ["Cl", "4i", 0.0565, 0, 0.8483], ["Cl", "4i", 0.2794, 0, 0.9999], ["Cl", "8j", 0.12, 0.2616, 0.6227]], "relaxed_in": "r²SCAN+U+rVV10 (U = 1 eV on V)", "starting_structure": "a calculated one from the Alexandria database"}, "values": {"refractive_index_at_long_wavelengths": 1.79, "electronic_permittivity": 3.22, "refractive_index_at_589_nm": 1.9, "refractive_index_at_589_nm_by_polarisation": {"at 55° from c": 1.82, "along b": 1.9, "at 30° from a": 1.98}, "birefringence_at_long_wavelengths": 0.099, "birefringence_at_589_nm": 0.165, "abbe_number": null, "onset_of_direct_absorption_at_1_per_μm_eV": 2.43, "onset_above_band_gap_eV": 0.02, "onset_of_direct_absorption_at_10_per_μm_eV": 3.11, "direct_absorption_at_589_nm_per_μm": 0, "efficiency_of_an_ideal_solar_cell_0.5_μm_thick_by_direct_absorption_percent": 10.4}, "ground_state": {"method": "r²SCAN+U+rVV10", "program": "dft", "energy_above_hull_meV_per_atom": 108, "magnetic_order": "ferromagnetic", "kind_of_order_is_decided_in_this_method": false}, "notes_on_the_results": {"notes": ["Every transition is moved up by 1.27 eV, which makes the least direct gap 2.43 eV, as in HSE06. That is also its band gap, to within 0.02 eV.", "The transition across r²SCAN+U+rVV10's least direct gap, at the zone-boundary point k = (1, 0, −0.5), is weak: its Kane energy 2|p|²/m is 0.02 eV, as a mean over polarisations. The first transition at that point whose mean Kane energy is 1 eV or more lies 2.37 eV higher.", "Some polarisation reaches 1 per μm at 2.43 eV, but from 2.66 to 2.85 eV none does, and only at 2.90 eV do they all. The first polarisation lies along b and the last perpendicular to the bc plane, 90° apart. In between, the strongest absorption falls back to 0.03 per μm, at 2.80 eV.", "Up to 9 eV, the mean ε₂, smoothed by 0.1 eV, has 6 peaks, of which the lowest in energy and the most prominent are 0.49 at 2.5 eV, 2.1 at 4.9 eV, 4.3 at 5.6 eV and 2.0 at 7.4 eV.", "The mean index rises by 0.0984 from 656 to 486 nm, for an Abbe number of 9.2, which doesn't count, since the crystal absorbs at or near those wavelengths.", "Sunlight (AM1.5G) offers 7.3 mA/cm² above the band gap of 2.42 eV, of which a film 500 nm thick on a mirror, with no reflection at its front, absorbs 5.3. With only the radiative loss of a perfect absorber with that gap, a film's efficiency would be 10.4%. That is as uncertain as the absorption near the edge.", "The shift exceeds the gap that it corrects, so the strength of the absorption near the edge is uncertain. Where that absorption is strong, the index is uncertain too, even at long wavelengths. In a magnet one shift for all transitions is crude, and those within an ion's own shell, which colour many such crystals, are missing.", "A weaker band lies below the main absorption, and the onset at 1 per μm may be either's.", "The remaining notes are on the crystal's structure and ground state.", "The magnetic order is undecided, since the lowest states are too close to rank with confidence."]}, "run_times": {"this_property": ["HSE06 single point with band energies (14 atoms, 16 k-points, bands at 3 k-points, spin-polarised): 61 s on 16 vCPUs (Intel Xeon).", "r²SCAN+U+rVV10 single point with independent-particle optics (14 atoms, 96 k-points, 24-point k-mesh for the optics, 148 bands, k·p interpolation between the k-points, spin-polarised): 47 s on 16 vCPUs (Intel Xeon).", "r²SCAN+U+rVV10 single point with independent-particle optics (14 atoms, 96 k-points, 1 k-point for the optics, 34 empty bands, spin-polarised): 72 s on 16 vCPUs (Intel Xeon).", "Together these used 48 vCPU-minutes."]}}